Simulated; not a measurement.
{"formula": "Cs2ThPu3O12", "space_group": "C2/m", "property": "magnetic ground state among collinear orders", "method": {"name": "r²SCAN", "program": "dft", "known_error": "On compounds of Ce, Yb and the actinides in our tests, it told rightly whether a magnet has a net moment or is an antiferromagnet in 29 of 41, and gave moments to 30 of 43 that have no magnetic order."}, "notes": ["The moments are spins alone, and a site's is that within a sphere whose radius is about 0.4 of its atom's shortest bond.", "A label such as Pu2 counts that element's sites, in the structure's order.", "The values with spin–orbit coupling rest on a further run, with no atom moved and the spins started along c. All the others leave it out. A small change in an actinide's spin doesn't show that the coupling matters little.", "A partly filled 5f shell has several states in r²SCAN, and a calculation can end in one that is up to 0.1 eV per atom above the lowest, with another gap and another ranking of the magnetic orders. An order of the 5f electrons can distort a crystal far more here than it really does: in our tests it strained a cubic one by 3.5%.", "The moments on plutonium are the spins alone, without the orbital moment, which opposes the spin and is usually as large or larger. The real moments on plutonium, and their order, may be quite different, or they may vanish.", "r²SCAN puts the filled 5f levels of plutonium too high and the empty ones too low, so the real gap may be much wider than r²SCAN's, as it was by 1.5 to 2 eV in our tests of three dioxides."], "caution": "Some of these results are doubtful; see the notes after them.", "values": {"magnetic_order": "ferromagnetic", "kind_of_order_is_decided_in_this_method": false, "net_moment_μB_per_formula_unit": 6.0, "magnetisation_T": 0.21, "site_moments_μB": {"Pu2": 1.77, "Pu1": 2.05, "O2": -0.05, "O4": -0.1, "O1": -0.05, "O3": -0.1}, "with_spin_orbit": {"sizes_of_spin_moments_μB": {"Pu": {"from": 1.63, "to": 1.86}}, "net_spin_moment_μB_per_formula_unit": 5.62}, "without_it_on_the_same_k_points": {"sizes_of_spin_moments_μB": {"Pu": {"from": 1.77, "to": 2.05}}, "net_spin_moment_μB_per_formula_unit": 6.0}, "list_of_orders_from_another_structure_or_filling": [{"order": "spins opposed in none of the Pu–Pu pairs at 3.95 Å, all at 6.47 Å and none at 6.84 Å", "energy_meV_per_magnetic_atom": -0.1}, {"order": "parallel spins", "energy_meV_per_magnetic_atom": 0}, {"order": "spins opposed in 2/3 of the Pu–Pu pairs at 3.95 Å, 1/3 at 6.47 Å and 1/3 at 6.84 Å", "energy_meV_per_magnetic_atom": 4.8}, {"order": "spins opposed in 2/3 of the Pu–Pu pairs at 3.95 Å, 2/3 at 6.47 Å and 1/3 at 6.84 Å", "energy_meV_per_magnetic_atom": 4.9}]}, "structure": {"cell": {"a": 12.497, "b": 7.875, "c": 7.95, "beta": 123.74}, "sites": [["Cs", "4i", 0.3708, 0, 0.6139], ["Th", "2a", 0, 0, 0], ["Pu", "2c", 0, 0, 0.5], ["Pu", "4e", 0.25, 0.25, 0], ["O", "4i", 0.0777, 0, 0.3213], ["O", "4i", 0.2186, 0, 0.0831], ["O", "8j", 0.1018, 0.2914, 0.9895], ["O", "8j", 0.1306, 0.1814, 0.6782]], "relaxed_in": "r²SCAN", "starting_structure": "a calculated one from the Alexandria database"}, "ground_state": {"method": "r²SCAN", "program": "dft", "energy_above_hull_meV_per_atom": 60}, "notes_on_the_results": {"notes": ["By their coarse meshes of k-points, the list's energies can be several meV off.", "The runs in the list of orders had another structure, spin state or filling of the orbitals than the ground state, so their energies don't measure the coupling of its spins.", "The crystal's relaxation began in space group R-3m with 18 atoms in the primitive cell, and didn't keep that symmetry.", "The magnetic order is undecided, since an order that lay near or below parallel spins in rougher runs has no final run on this structure. The values are for the lowest that has one.", "This is the lowest state found from 13 collinear starts. The list's distances and energies, per Pu, are from rougher runs with fewer k-points, on one structure from earlier in the search, far from the final one. With the two compared states relaxed and with the full k-points, the best other state (spins opposed in 2/3 of the pairs at 3.95 Å, 1/3 at 6.47 Å and 1/3 at 6.84 Å) lies 7.4 meV per Pu higher. The list leaves out further states, from +15.4 up.", "Parallel spins gain 412 meV per Pu by a distortion that changes the crystal's symmetry, to which an opposed order led. Much of that gain may come from another filling of the f orbitals, and not from the atoms' moves.", "Another order, which lay 0.1 meV per Pu below parallel spins in the rougher runs, has no final run on this state's structure. So their lead may be smaller."]}}